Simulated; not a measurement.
{"material": "Ru₂B₃ on GaN(10-10)", "family": "contacts to nitride semiconductors", "design": {"semiconductor": "GaN", "face": "(10-10)", "contact": "Ru2B3"}, "name": "Ru₂B₃ on GaN(10-10)", "semiconductor": "GaN", "semiconductor_face": "(10-10)", "contact": "Ru2B3", "contact_structure": "relaxed from COD 1510952", "contact_space_group": "P6_3/mmc", "spin": "none, so any magnetic order is left out", "terminating_element": null, "segregated_element": null, "method": "Periodic cells of alternating semiconductor and contact, each with two interfaces and its own orientation of the contact, which takes the strain. The learned potential PET-MAD chose each cell's endings and arrangement. Our DFT code then relaxed all but the semiconductor's middle in r²SCAN (PAW, 480 eV). A barrier joins r²SCAN's Fermi level to the bulk's HSE06 band edges through the electrostatic potential in that middle, with spin–orbit coupling in the valence edge. It and the interface energy are means of the cell's two interfaces. The interface energy is against the bulk semiconductor and the strained contact, whose strain energy is the learned potential's, at the chemical potentials given, which are in the middle of any range that is left free, and against the pure element for any added atoms. That with no reservoir has each cell at the potentials that favour it least, of those that the two crystals allow. A relaxation has settled once its forces are under 0.12 eV/Å and the next step promises under 0.03 eV, or once they are under 0.35 eV/Å and two steps have gained under 0.03 eV.", "check_against_measurements": {"summary": "This method failed its comparison with measurements on such contacts. Against published electron barriers of 13 contacts on GaN and AlN, it was 1.16 eV off (root mean square), though studies of n-type and p-type layers differ by more than that among themselves. Within one study, the difference between two contacts was 1.00 eV off, which is worse than the 0.42 eV of predicting none. AlGaN₂, BN, most compounds and interface energies are unchecked. That comparison came before the search was made to favour stoichiometric faces, and a rerun of most of its cases was still worse than predicting none. The calculated gaps of GaN and AlN are 3.15 and 5.61 eV, against a measured 3.43 (Liu et al., MRS Proceedings) and 6.02 (Physical Review B 82, 075208, 2010). So these values are this method's, and aren't known to be a real contact's.", "properties": {}}, "notes": ["with one cell, the barrier is that of the arrangement found, and another search could give a different one", "every interface is clean and at 0 K; the search lets the outer 3 to 4 Å of each crystal mix, which for a reactive metal can take up most or all of the contact, as that may be only 11 Å thick", "the search is short and can miss the lowest arrangement, and the barriers have no image lowering or band bending", "the k-mesh is shifted to leave out the zone's centre, so states at a band's very edge aren't sampled; a negative barrier means that the Fermi level lies in the band, and its size is rough", "VASP supplied the band edges' small steps from the k-mesh to the true extrema, and the spin–orbit shift", "in choosing the cells, any more or less N than a stoichiometric face has was priced at whichever end of the semiconductor's range of chemical potentials favours it least"], "electron_barrier_eV": 0.99, "hole_barrier_eV": 2.16, "hse06_band_gap_eV": 3.15, "interface_energy_J_per_m2": 2.0, "interface_energy_with_no_reservoir_J_per_m2": 2.24, "values_are": "means over the cells", "cells_without_a_result": 0, "barrier_standard_error_eV": 0.27, "barrier_standard_error_is": "from the 0.27 eV by which such a contact's cells usually scatter", "chemical_potentials_against_the_elements_eV": {"Ga": -0.65, "N": -0.65, "Ru": -0.45, "B": -0.3}, "cells": [{"contact_face": "(0001)", "contact_strains_percent": [6.9, -6.1], "area_angstrom2": 66.2, "formula": "B88Ga64N64Ru63", "electron_barrier_eV": 0.99, "hole_barrier_eV": 2.16, "interface_energy_J_per_m2": 2.0, "rough_electron_barriers_at_the_semiconductors_upper_and_lower_faces_from_the_field_in_its_middle_eV": [1.16, 0.82], "k_mesh": [4, 4, 1], "largest_force_eV_per_angstrom": 0.082, "relaxation_settled": true, "thickest_mixed_layer_angstrom": 0.0, "contact_atoms": 151, "contact_atoms_over_3.6_angstrom_from_the_semiconductors": 123, "structure_from_the_learned_potential": {"lattice_angstrom": [[6.377, 5.194, 0.0], [-6.377, 5.194, 0.0], [-5.056, 0.637, 44.352]], "species": ["B", "B", "B", "B", "B", "B", "B", "B", "B", "Ru", "Ru", "Ru", "Ru", "Ru", "Ru", "Ru", "Ru", "Ru", "B", "B", "B", "B", "B", "B", "Ga", "Ga", "Ga", "N", "Ga", "N", "N", "N", "N", "N", "N", "Ga", "N", "Ga", "Ga", "Ga", "Ga", "Ga", "Ga", "N", "Ga", "N", "N", "N", "N", "N", "N", "N", "Ga", "Ga", "Ga", "Ga", "Ga", "N", "Ga", "N", "Ga", "N", "Ga", "N", "Ga", "N", "Ga", "N", "Ga", "N", "Ga", "N", "Ga", "N", "Ga", "N", "Ga", "N", "Ga", "N", "Ga", "N", "Ga", "N", "Ga", "N", "Ga", "N", "Ga", "N", "Ga", "N", "Ga", "N", "Ga", "N", "Ga", "N", "Ga", "N", "Ga", "N", "Ga", "N", "Ga", "N", "Ga", "N", "Ga", "N", "Ga", "N", "Ga", "N", "Ga", "N", "Ga", "N", "Ga", "N", "Ga", "Ga", "Ga", "N", "N", "N", "Ga", "N", "Ga", "N", "Ga", "Ga", "N", "Ga", "N", "N", "N", "Ga", "N", "Ga", "N", "N", "Ga", "Ga", "N", "Ga", "Ga", "N", "Ga", "Ga", "N", "N", "B", "Ru", "Ru", "Ru", "Ru", "Ru", "Ru", "Ru", "Ru", "Ru", "B", "B", "B", "B", "B", "B", "B", "B", "B", "B", "B", "B", "B", "B", "B", "B", "B", "B", "Ru", "Ru", "Ru", "Ru", "Ru", "Ru", "Ru", "Ru", "Ru", "B", "B", "B", "B", "B", "B", "B", "B", "B", "Ru", "Ru", "Ru", "Ru", "Ru", "Ru", "Ru", "Ru", "Ru", "B", "B", "B", "B", "B", "B", "B", "B", "B", "B", "B", "B", "B", "B", "B", "B", "B", "B", "Ru", "Ru", "Ru", "Ru", "Ru", "Ru", "Ru", "Ru", "Ru", "B", "B", "B", "B", "B", "B", "B", "B", "B", "Ru", "Ru", "Ru", "Ru", "Ru", "Ru", "Ru", "Ru", "Ru", "B", "B", "B", "B", "B", "B", "B", "B", "B", "B", "B", "B", "B", "B", "B", "B", "B", "B", "Ru", "Ru", "Ru", "Ru", "Ru", "Ru", "Ru", "Ru", "Ru"], "cartesian_positions_angstrom": [[3.664, 3.703, -14.331], [-4.237, 4.398, -14.287], [-1.281, 3.371, -14.255], [0.864, 5.054, -14.219], [1.4, 2.181, -14.22], [5.879, 5.458, -14.147], [3.3, 6.686, -13.991], [-2.622, 5.237, -13.826], [-0.064, 6.713, -13.831], [0.519, 8.782, -13.162], [-1.927, 7.402, -13.083], [1.964, 3.704, -12.96], [-3.012, 3.321, -12.886], [-0.77, 4.904, -12.856], [-0.403, 2.133, -12.817], [4.332, 5.025, -12.792], [1.724, 6.343, -12.693], [-4.417, 5.955, -12.677], [6.312, 5.312, -12.32], [-2.501, 5.701, -12.04], [1.73, 8.003, -11.436], [-1.67, 8.457, -11.425], [1.245, 2.502, -11.42], [-1.5, 3.046, -11.317], [1.603, 5.286, -10.401], [-4.748, 5.279, -10.216], [4.758, 5.301, -10.203], [1.551, 3.174, -10.176], [-1.572, 5.27, -10.12], [1.608, 8.468, -10.08], [-1.583, 8.454, -10.022], [-1.6, 3.262, -9.928], [3.154, 5.82, -9.242], [0.05, 5.825, -9.242], [-0.005, 0.626, -9.22], [-3.22, 7.77, -9.186], [-3.185, 5.837, -9.155], [0.027, 7.763, -9.173], [3.159, 7.757, -9.126], [0.002, 2.559, -9.1], [3.179, 5.189, -7.382], [0.017, 5.196, -7.374], [-0.003, 10.372, -7.366], [3.174, 3.235, -7.374], [-3.189, 5.186, -7.33], [0.003, 8.418, -7.361], [-3.198, 3.23, -7.325], [0.011, 3.24, -7.32], [4.777, 5.827, -6.46], [-1.582, 5.83, -6.45], [1.598, 5.831, -6.447], [-4.792, 5.828, -6.441], [-1.599, 7.786, -6.44], [1.602, 2.59, -6.412], [-1.596, 2.589, -6.415], [1.587, 7.783, -6.411], [1.595, 5.196, -4.594], [1.597, 3.241, -4.596], [-1.59, 5.198, -4.594], [-1.595, 3.241, -4.598], [4.781, 5.194, -4.6], [-1.596, 8.432, -4.612], [-4.785, 5.195, -4.589], [1.592, 8.435, -4.595], [0.0, 2.599, -3.682], [0.0, 0.642, -3.682], [-3.188, 2.599, -3.682], [3.188, 5.836, -3.682], [3.188, 2.599, -3.682], [-3.188, 5.836, -3.682], [0.0, 7.792, -3.682], [0.0, 5.836, -3.682], [3.188, 5.196, -1.841], [3.188, 3.239, -1.841], [0.0, 5.196, -1.841], [0.0, 3.239, -1.841], [0.0, 0.002, -1.841], [0.0, 8.433, -1.841], [-3.188, 5.196, -1.841], [-3.188, 3.239, -1.841], [1.594, 2.599, -0.92], [-4.783, 5.836, -0.92], [-1.594, 2.599, -0.92], [4.783, 5.836, -0.92], [-1.594, 7.792, -0.92], [-1.594, 5.836, -0.92], [1.594, 7.792, -0.92], [1.594, 5.836, -0.92], [4.783, 5.196, 0.92], [-1.594, 8.433, 0.92], [1.594, 5.196, 0.92], [1.594, 3.239, 0.92], [-4.783, 5.196, 0.92], [1.594, 8.433, 0.92], [-1.594, 5.196, 0.92], [-1.594, 3.239, 0.92], [3.188, 2.599, 1.841], [-3.188, 5.836, 1.841], [0.0, 2.599, 1.841], [0.0, 0.642, 1.841], [0.0, 7.792, 1.841], [0.0, 5.836, 1.841], [-3.188, 2.599, 1.841], [3.188, 5.836, 1.841], [0.0, 0.002, 3.682], [0.0, 8.433, 3.682], [3.188, 5.196, 3.682], [3.188, 3.239, 3.682], [-3.188, 5.196, 3.682], [-3.188, 3.239, 3.682], [0.0, 5.196, 3.682], [0.0, 3.239, 3.682], [-1.591, 7.792, 4.581], [-1.596, 5.838, 4.599], [1.593, 2.596, 4.588], [-4.784, 5.833, 4.617], [1.596, 7.794, 4.592], [1.593, 5.836, 4.612], [-1.597, 2.599, 4.586], [4.786, 5.838, 4.602], [4.801, 5.198, 6.431], [-1.6, 5.197, 6.43], [1.588, 5.193, 6.449], [-1.582, 8.437, 6.421], [-1.605, 3.244, 6.425], [1.588, 3.237, 6.43], [-4.783, 5.201, 6.464], [1.598, 8.439, 6.438], [-3.18, 7.775, 7.299], [3.201, 5.856, 7.346], [-0.017, 2.586, 7.322], [0.009, 7.8, 7.329], [-0.016, 5.847, 7.368], [3.187, 7.81, 7.349], [-3.176, 5.823, 7.386], [-0.006, 0.632, 7.408], [3.226, 3.261, 9.105], [3.308, 5.205, 9.14], [-0.051, 3.239, 9.135], [-0.098, 5.177, 9.188], [0.029, 8.456, 9.193], [-3.217, 3.24, 9.22], [-3.183, 5.218, 9.263], [-6.346, 5.242, 9.297], [1.552, 5.782, 10.035], [1.591, 2.615, 10.029], [-1.575, 7.857, 10.034], [-4.736, 5.875, 10.142], [-1.612, 2.658, 10.146], [1.566, 7.833, 10.181], [4.788, 5.845, 10.255], [-1.61, 5.837, 10.261], [1.892, 4.901, 11.118], [-4.299, 5.722, 12.309], [-1.395, 4.592, 12.309], [3.72, 5.075, 12.31], [-0.705, 1.581, 12.364], [-2.028, 7.183, 12.381], [0.073, 9.061, 12.381], [2.933, 7.991, 12.383], [1.458, 3.367, 12.392], [0.792, 6.233, 12.396], [-3.072, 4.443, 13.614], [-0.244, 3.233, 13.627], [-1.63, 8.898, 13.629], [-3.754, 7.249, 13.664], [-5.872, 5.523, 13.662], [4.048, 6.68, 13.668], [1.244, 7.846, 13.679], [1.994, 4.942, 13.689], [-0.862, 6.074, 13.709], [-1.365, 4.474, 14.423], [-4.195, 5.654, 14.438], [3.642, 5.038, 14.443], [-0.627, 1.617, 14.448], [0.066, 9.094, 14.448], [2.923, 7.977, 14.459], [0.809, 6.219, 14.473], [-2.064, 7.349, 14.471], [1.477, 3.337, 14.502], [1.254, 7.795, 15.861], [-3.004, 4.337, 15.85], [-5.847, 5.482, 15.853], [4.087, 6.631, 15.852], [-0.869, 6.048, 15.864], [-3.718, 7.208, 15.87], [-0.182, 3.179, 15.862], [-1.583, 8.927, 15.849], [1.969, 4.902, 15.871], [0.068, 9.119, 17.269], [-4.19, 5.655, 17.271], [-0.643, 1.619, 17.268], [2.91, 7.971, 17.267], [-2.054, 7.379, 17.272], [1.481, 3.345, 17.274], [-1.353, 4.503, 17.272], [3.623, 5.075, 17.273], [0.782, 6.231, 17.276], [1.251, 7.787, 18.688], [-3.003, 4.326, 18.688], [-5.839, 5.479, 18.689], [4.085, 6.632, 18.688], [-0.875, 6.054, 18.69], [-3.711, 7.208, 18.691], [-0.17, 3.171, 18.69], [-1.583, 8.937, 18.686], [1.961, 4.9, 18.689], [0.075, 9.102, 20.094], [-4.179, 5.64, 20.095], [-0.635, 1.6, 20.095], [2.908, 7.948, 20.093], [-2.051, 7.368, 20.095], [1.492, 3.33, 20.093], [-1.344, 4.485, 20.094], [3.619, 5.062, 20.094], [0.785, 6.215, 20.093], [1.218, 7.827, 20.859], [-3.035, 4.364, 20.86], [-5.868, 5.52, 20.86], [4.052, 6.674, 20.859], [-0.906, 6.094, 20.859], [-3.74, 7.25, 20.861], [-0.198, 3.211, 20.86], [-1.615, 8.98, 20.858], [1.928, 4.941, 20.859], [0.04, 9.147, 22.27], [-4.21, 5.683, 22.271], [-0.668, 1.644, 22.27], [2.872, 7.991, 22.269], [-2.082, 7.412, 22.27], [1.46, 3.372, 22.265], [-1.378, 4.525, 22.268], [3.585, 5.106, 22.269], [0.749, 6.257, 22.266], [1.217, 7.819, 23.675], [-3.034, 4.351, 23.68], [-5.865, 5.517, 23.68], [4.053, 6.668, 23.677], [-0.907, 6.078, 23.675], [-3.732, 7.238, 23.678], [-0.195, 3.197, 23.678], [-1.611, 8.971, 23.679], [1.934, 4.932, 23.676], [0.037, 9.156, 25.094], [-4.21, 5.688, 25.098], [-0.677, 1.65, 25.1], [2.862, 7.992, 25.094], [-2.077, 7.41, 25.097], [1.468, 3.368, 25.082], [-1.382, 4.52, 25.094], [3.59, 5.114, 25.093], [0.737, 6.26, 25.084], [1.193, 7.832, 26.491], [-3.046, 4.366, 26.496], [-5.875, 5.539, 26.495], [4.037, 6.691, 26.521], [-0.916, 6.078, 26.504], [-3.724, 7.258, 26.504], [-0.191, 3.214, 26.489], [-1.618, 8.986, 26.498], [1.929, 4.951, 26.459], [0.072, 9.123, 27.268], [-4.178, 5.661, 27.276], [-0.65, 1.617, 27.288], [2.868, 7.953, 27.271], [-2.025, 7.356, 27.28], [1.512, 3.323, 27.253], [-1.354, 4.457, 27.277], [3.616, 5.075, 27.27], [0.766, 6.215, 27.254], [1.189, 7.776, 28.663], [-3.067, 4.326, 28.641], [-5.854, 5.527, 28.655], [4.062, 6.636, 28.715], [-0.882, 6.012, 28.685], [-3.687, 7.213, 28.684], [-0.114, 3.171, 28.587], [-1.566, 8.924, 28.653], [1.914, 4.932, 28.563]]}, "structure_relaxed_in_r2scan": {"lattice_angstrom": [[6.377, 5.194, 0.0], [-6.377, 5.194, 0.0], [-5.033, 0.505, 44.304]], "species": ["B", "B", "B", "B", "B", "B", "B", "B", "B", "Ru", "Ru", "Ru", "Ru", "Ru", "Ru", "Ru", "Ru", "Ru", "B", "B", "B", "B", "B", "B", "Ga", "Ga", "Ga", "N", "Ga", "N", "N", "N", "N", "N", "N", "Ga", "N", "Ga", "Ga", "Ga", "Ga", "Ga", "Ga", "N", "Ga", "N", "N", "N", "N", "N", "N", "N", "Ga", "Ga", "Ga", "Ga", "Ga", "N", "Ga", "N", "Ga", "N", "Ga", "N", "Ga", "N", "Ga", "N", "Ga", "N", "Ga", "N", "Ga", "N", "Ga", "N", "Ga", "N", "Ga", "N", "Ga", "N", "Ga", "N", "Ga", "N", "Ga", "N", "Ga", "N", "Ga", "N", "Ga", "N", "Ga", "N", "Ga", "N", "Ga", "N", "Ga", "N", "Ga", "N", "Ga", "N", "Ga", "N", "Ga", "N", "Ga", "N", "Ga", "N", "Ga", "N", "Ga", "N", "Ga", "N", "Ga", "Ga", "Ga", "N", "N", "N", "Ga", "N", "Ga", "N", "Ga", "Ga", "N", "Ga", "N", "N", "N", "Ga", "N", "Ga", "N", "N", "Ga", "Ga", "N", "Ga", "Ga", "N", "Ga", "Ga", "N", "N", "B", "Ru", "Ru", "Ru", "Ru", "Ru", "Ru", "Ru", "Ru", "Ru", "B", "B", "B", "B", "B", "B", "B", "B", "B", "B", "B", "B", "B", "B", "B", "B", "B", "B", "Ru", "Ru", "Ru", "Ru", "Ru", "Ru", "Ru", "Ru", "Ru", "B", "B", "B", "B", "B", "B", "B", "B", "B", "Ru", "Ru", "Ru", "Ru", "Ru", "Ru", "Ru", "Ru", "Ru", "B", "B", "B", "B", "B", "B", "B", "B", "B", "B", "B", "B", "B", "B", "B", "B", "B", "B", "Ru", "Ru", "Ru", "Ru", "Ru", "Ru", "Ru", "Ru", "Ru", "B", "B", "B", "B", "B", "B", "B", "B", "B", "Ru", "Ru", "Ru", "Ru", "Ru", "Ru", "Ru", "Ru", "Ru", "B", "B", "B", "B", "B", "B", "B", "B", "B", "B", "B", "B", "B", "B", "B", "B", "B", "B", "Ru", "Ru", "Ru", "Ru", "Ru", "Ru", "Ru", "Ru", "Ru"], "cartesian_positions_angstrom": [[3.617, 3.745, -14.301], [-4.257, 4.428, -14.328], [-1.28, 3.438, -14.274], [0.834, 5.098, -14.232], [1.382, 2.238, -14.228], [5.809, 5.606, -14.19], [3.192, 6.713, -14.062], [-2.675, 5.208, -13.861], [-0.103, 6.733, -13.908], [0.526, 8.821, -13.172], [-1.938, 7.465, -13.054], [1.934, 3.796, -12.909], [-3.021, 3.327, -12.884], [-0.802, 4.971, -12.861], [-0.38, 2.202, -12.822], [4.314, 5.104, -12.79], [1.667, 6.384, -12.701], [-4.396, 6.003, -12.652], [6.324, 5.379, -12.364], [-2.507, 5.691, -12.045], [1.786, 8.056, -11.436], [-1.692, 8.612, -11.454], [1.246, 2.494, -11.432], [-1.534, 3.008, -11.325], [1.598, 5.324, -10.39], [-4.748, 5.303, -10.227], [4.734, 5.353, -10.219], [1.558, 3.185, -10.174], [-1.563, 5.266, -10.128], [1.606, 8.488, -10.067], [-1.591, 8.482, -10.038], [-1.601, 3.261, -9.926], [3.147, 5.849, -9.209], [0.039, 5.839, -9.222], [-0.006, 0.645, -9.221], [-3.209, 7.787, -9.203], [-3.173, 5.849, -9.165], [0.01, 7.782, -9.194], [3.154, 7.784, -9.112], [0.009, 2.582, -9.111], [3.181, 5.194, -7.382], [0.018, 5.206, -7.374], [-0.004, 10.379, -7.384], [3.177, 3.24, -7.373], [-3.186, 5.199, -7.342], [0.002, 8.426, -7.363], [-3.196, 3.245, -7.308], [0.013, 3.249, -7.316], [4.781, 5.832, -6.453], [-1.582, 5.838, -6.443], [1.599, 5.838, -6.438], [-4.791, 5.834, -6.443], [-1.598, 7.792, -6.447], [1.604, 2.594, -6.419], [-1.593, 2.593, -6.417], [1.583, 7.789, -6.416], [1.595, 5.196, -4.599], [1.598, 3.241, -4.592], [-1.591, 5.199, -4.6], [-1.593, 3.242, -4.591], [4.782, 5.195, -4.606], [-1.596, 8.433, -4.608], [-4.785, 5.197, -4.599], [1.591, 8.436, -4.59], [0.0, 2.599, -3.682], [0.0, 0.642, -3.682], [-3.188, 2.599, -3.682], [3.188, 5.836, -3.682], [3.188, 2.599, -3.682], [-3.188, 5.836, -3.682], [0.0, 7.792, -3.682], [0.0, 5.836, -3.682], [3.188, 5.196, -1.841], [3.188, 3.239, -1.841], [0.0, 5.196, -1.841], [0.0, 3.239, -1.841], [0.0, 0.002, -1.841], [0.0, 8.433, -1.841], [-3.188, 5.196, -1.841], [-3.188, 3.239, -1.841], [1.594, 2.599, -0.92], [-4.783, 5.836, -0.92], [-1.594, 2.599, -0.92], [4.783, 5.836, -0.92], [-1.594, 7.792, -0.92], [-1.594, 5.836, -0.92], [1.594, 7.792, -0.92], [1.594, 5.836, -0.92], [4.783, 5.196, 0.92], [-1.594, 8.433, 0.92], [1.594, 5.196, 0.92], [1.594, 3.239, 0.92], [-4.783, 5.196, 0.92], [1.594, 8.433, 0.92], [-1.594, 5.196, 0.92], [-1.594, 3.239, 0.92], [3.188, 2.599, 1.841], [-3.188, 5.836, 1.841], [0.0, 2.599, 1.841], [0.0, 0.642, 1.841], [0.0, 7.792, 1.841], [0.0, 5.836, 1.841], [-3.188, 2.599, 1.841], [3.188, 5.836, 1.841], [0.0, 0.002, 3.682], [0.0, 8.433, 3.682], [3.188, 5.196, 3.682], [3.188, 3.239, 3.682], [-3.188, 5.196, 3.682], [-3.188, 3.239, 3.682], [0.0, 5.196, 3.682], [0.0, 3.239, 3.682], [-1.589, 7.796, 4.593], [-1.594, 5.843, 4.594], [1.591, 2.601, 4.599], [-4.784, 5.838, 4.612], [1.592, 7.796, 4.596], [1.594, 5.838, 4.611], [-1.593, 2.599, 4.584], [4.785, 5.839, 4.598], [4.804, 5.203, 6.439], [-1.597, 5.204, 6.435], [1.588, 5.202, 6.46], [-1.571, 8.445, 6.424], [-1.587, 3.254, 6.398], [1.587, 3.248, 6.435], [-4.781, 5.21, 6.468], [1.59, 8.448, 6.425], [-3.176, 7.793, 7.307], [3.204, 5.866, 7.351], [-0.023, 2.601, 7.346], [0.018, 7.813, 7.36], [-0.015, 5.859, 7.381], [3.2, 7.825, 7.318], [-3.172, 5.848, 7.374], [-0.004, 0.645, 7.405], [3.238, 3.279, 9.108], [3.307, 5.231, 9.166], [-0.077, 3.25, 9.155], [-0.092, 5.186, 9.213], [0.052, 8.466, 9.226], [-3.181, 3.28, 9.111], [-3.183, 5.23, 9.263], [-6.343, 5.25, 9.304], [1.558, 5.783, 10.076], [1.591, 2.655, 10.06], [-1.569, 7.851, 10.041], [-4.739, 5.906, 10.136], [-1.675, 2.674, 10.2], [1.668, 7.912, 10.22], [4.798, 5.831, 10.292], [-1.616, 5.844, 10.305], [1.892, 4.88, 11.146], [-4.356, 5.718, 12.328], [-1.385, 4.529, 12.355], [3.742, 5.04, 12.33], [-0.711, 1.56, 12.388], [-2.022, 7.125, 12.383], [0.072, 9.008, 12.413], [2.877, 7.949, 12.445], [1.434, 3.363, 12.426], [0.754, 6.23, 12.415], [-3.106, 4.399, 13.653], [-0.248, 3.193, 13.692], [-1.65, 8.875, 13.661], [-3.777, 7.228, 13.683], [-5.903, 5.505, 13.7], [4.015, 6.678, 13.701], [1.226, 7.827, 13.742], [1.985, 4.93, 13.711], [-0.863, 6.032, 13.754], [-1.378, 4.427, 14.474], [-4.21, 5.625, 14.476], [3.629, 5.014, 14.469], [-0.655, 1.581, 14.491], [0.044, 9.06, 14.494], [2.919, 7.932, 14.527], [0.795, 6.19, 14.512], [-2.083, 7.316, 14.502], [1.456, 3.299, 14.541], [1.224, 7.784, 15.9], [-3.033, 4.332, 15.882], [-5.873, 5.462, 15.881], [4.057, 6.615, 15.891], [-0.892, 6.034, 15.893], [-3.756, 7.198, 15.89], [-0.212, 3.166, 15.901], [-1.625, 8.912, 15.874], [1.95, 4.887, 15.891], [0.054, 9.072, 17.295], [-4.198, 5.613, 17.293], [-0.648, 1.571, 17.295], [2.905, 7.927, 17.289], [-2.067, 7.329, 17.29], [1.471, 3.302, 17.294], [-1.36, 4.457, 17.297], [3.615, 5.03, 17.297], [0.779, 6.183, 17.294], [1.226, 7.778, 18.698], [-3.032, 4.322, 18.696], [-5.868, 5.472, 18.697], [4.054, 6.628, 18.699], [-0.9, 6.045, 18.697], [-3.741, 7.2, 18.696], [-0.197, 3.162, 18.702], [-1.612, 8.928, 18.691], [1.935, 4.889, 18.697], [0.061, 9.079, 20.079], [-4.193, 5.618, 20.082], [-0.649, 1.578, 20.085], [2.894, 7.927, 20.081], [-2.064, 7.346, 20.078], [1.479, 3.307, 20.082], [-1.356, 4.462, 20.082], [3.606, 5.039, 20.082], [0.773, 6.193, 20.079], [1.205, 7.806, 20.873], [-3.045, 4.343, 20.874], [-5.879, 5.498, 20.876], [4.04, 6.652, 20.875], [-0.918, 6.073, 20.871], [-3.75, 7.228, 20.872], [-0.207, 3.187, 20.876], [-1.625, 8.959, 20.869], [1.916, 4.919, 20.873], [0.046, 9.11, 22.26], [-4.203, 5.644, 22.264], [-0.665, 1.606, 22.266], [2.877, 7.953, 22.261], [-2.078, 7.376, 22.257], [1.466, 3.332, 22.259], [-1.371, 4.485, 22.26], [3.587, 5.068, 22.261], [0.751, 6.22, 22.256], [1.201, 7.814, 23.67], [-3.045, 4.343, 23.677], [-5.876, 5.514, 23.678], [4.033, 6.662, 23.671], [-0.925, 6.069, 23.669], [-3.741, 7.23, 23.672], [-0.207, 3.194, 23.675], [-1.63, 8.967, 23.67], [1.915, 4.922, 23.67], [0.047, 9.12, 25.064], [-4.192, 5.644, 25.08], [-0.672, 1.613, 25.082], [2.872, 7.951, 25.069], [-2.063, 7.37, 25.063], [1.476, 3.322, 25.059], [-1.374, 4.478, 25.071], [3.59, 5.078, 25.071], [0.746, 6.219, 25.05], [1.191, 7.808, 26.45], [-3.045, 4.332, 26.476], [-5.881, 5.522, 26.459], [4.032, 6.66, 26.499], [-0.924, 6.048, 26.472], [-3.72, 7.236, 26.471], [-0.189, 3.19, 26.47], [-1.622, 8.958, 26.457], [1.916, 4.928, 26.427], [0.073, 9.099, 27.228], [-4.176, 5.634, 27.259], [-0.657, 1.598, 27.269], [2.868, 7.915, 27.251], [-2.024, 7.325, 27.243], [1.512, 3.301, 27.231], [-1.348, 4.42, 27.262], [3.595, 5.032, 27.255], [0.758, 6.192, 27.211], [1.174, 7.755, 28.62], [-3.077, 4.292, 28.645], [-5.876, 5.523, 28.628], [4.043, 6.601, 28.687], [-0.9, 5.99, 28.66], [-3.699, 7.194, 28.644], [-0.109, 3.133, 28.604], [-1.56, 8.875, 28.618], [1.871, 4.927, 28.542]]}}], "notes_on_the_results": {"notes": ["the search could add or remove atoms at the chemical potentials given, as if from a reservoir, and the interface energy includes what that gained; had the two crystals been their only source, with pure elements left over, the same cells would give 2.24 J/m², or less if those elements reacted in turn"]}, "run_times": ["structure search with the learned potential PET-MAD (279 atoms): 1,336 s on 16 vCPUs (AMD EPYC).", "r²SCAN relaxation in our DFT code (279 atoms): 918 s on 16 vCPUs (Intel Xeon).", "r²SCAN single point in our DFT code (279 atoms): 1,965 s on 60 vCPUs (Intel Xeon)."]}